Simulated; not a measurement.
{"step": "CH2CHCH* → CHCHCH* + H*", "face": "NiSi(111)", "about": "Part of a network of reactions for the thermal atomic layer deposition of NiSi on itself. The slab was cut from the crystal at rev-vdW-DF2's lattice (a = 5.156, b = 3.364, c = 5.600 Å), and is 8.2 Å thick, with its lowest 57% of atoms held and Ni and Si outermost. In rev-vdW-DF2 it had the lowest surface energy, by only 1 to 3%, of 39 endings of 9 low-index faces that aren't polar, each in its smallest cell, at chemical potentials midway between those of the film's equilibria with its two neighbouring solids. In rev-vdW-DF2's tests of this slab with Cl, CO and an adatom, a finer k-mesh than the energies' moved an energy of adsorption by up to 0.01 eV (0.8%), a wider cell (where the site was the same) by 0.009 eV (0.7%), and more held layers by 0.03 eV (2.3%), where the percentages are of those energies' mean size.", "method": "Plane-wave PAW DFT in our DFT code. rev-vdW-DF2 made the structures and vibrations, from starts that learned potentials proposed, and r²SCAN+rVV10, optB88-vdW and RPBE are single points on those structures. optB88-vdW is close kin to rev-vdW-DF2, so their agreement shows little, and RPBE has no dispersion, so it binds large fragments too weakly. A star marks what is adsorbed. Each fragment is alone in its cell on a clean face, where a film that grows is crowded and rough. Energies are electronic, with no zero-point energy unless they say so. The slab is Ni42Si48, with its lowest 51 atoms held, in a cell of 1.16 nm² by 25 Å, with a dipole correction. Its k-mesh is 2×2 shifted for structures and 3×3 shifted for energies, which are extrapolated from a Gaussian smearing of 0.2 eV. Each energy had a search for lower electronic states. rev-vdW-DF2's also tested for a magnet, and the other methods have spin only where it found one. Wavenumbers are with the slab held still, so by the reduced mass the stretch of a bond to one of its atoms is too low, by up to about half where that atom is much the lighter. Reactants and products are each at their lowest found, and apart, from runs that aren't among those timed here. Atoms count as bonded within 1.22 times the sum of their covalent radii plus 0.1 Å, and hollows of different stacking aren't told apart.", "search": "The learned potential PET-MAD began 18 scans and 40 guesses with the bonds half made, and refined the lowest, which it also tried at 24 other places. Another learned potential climbed from 32 copies of the lowest tops. DFT tried 1 of the lowest paths, and a lower one may exist. Moves between sites and conformers are taken to be faster than the step. One calculator jumped between all these structures, which is the likely cause of any warning on its trajectory's energy.", "known_errors": ["Against 15 barriers of small molecules on Ru, Rh, Ir and NiAl, derived from measurements (three are those of functionals that match molecular beams, one of them RPBE), the mean absolute error was 0.41 eV (46% of the mean size) in rev-vdW-DF2, 0.50 (55%) in r²SCAN+rVV10, 0.35 (39%) in optB88-vdW and 0.16 (18%) in RPBE. On average rev-vdW-DF2 put the 7 from the gas 0.56 eV (77%) too low, the 5 splittings on the surface 0.29 eV (31%) too low and the 3 recombinations 0.28 eV (22%) too high. In rev-vdW-DF2, 29 differences between them of over 0.2 eV (0.87 on average) were 58% off, and 86% had the right sign. So rev-vdW-DF2 missed our pass mark (0.2 eV and 25%, with differences under 50% off and 85% right in sign). RPBE met it. Trends between faces are barely tested. No measured case had a halogen, a precursor or a large ligand, or was on Mo or a silicide.", "A random 162 steps were searched again on PET-MAD alone, about three times as hard and from another seed. In rev-vdW-DF2 its top was over 0.1 eV lower (about 14% of a typical barrier) in 24, and that much higher in 11. Only 10 of the lower ones were converged saddles that lead to the products, and those were at most 0.5 eV lower.", "As a test of the program alone, VASP made r²SCAN+rVV10 single points on the same structures for 1099 steps of smaller fragments without spin. Its barriers differed from our DFT code's by a mean 0.004 eV (0.6% of their mean size), and by at most 0.03."], "outcome": "The top is a saddle that was converged on DFT's forces, with a negative curvature along its mode. DFT relaxations from its two sides gave the structures before and after it. Those could stop at 0.05 eV/Å, so either may be a shelf and no true minimum.", "top_above_the_reactants_eV": {"rev-vdW-DF2": 0.84, "r²SCAN+rVV10": 0.89, "optB88-vdW": 0.87, "RPBE": 0.9, "range": "0.06 eV, 7% of their mean size (0.05 eV without RPBE)"}, "reaction_energy_eV": {"rev-vdW-DF2": -0.31, "r²SCAN+rVV10": -0.37, "optB88-vdW": -0.37, "RPBE": -0.31, "range": "0.06 eV, 18% of their mean size (0.06 eV without RPBE)", "signs": "agree"}, "rates": {"about": "By transition-state theory, at kT/h over the highest in free energy of the top and the two sides, with no tunnelling, diffusion or count of equivalent paths. Where two fragments meet, a constant is per site, and is to be multiplied by both coverages. The adsorbate's atoms vibrate harmonically on a rigid slab, with imaginary modes and those under 50 cm⁻¹ raised to that, which understates the entropy of what is loosely bound.", "°C": [200, 300, 400], "forward": {"rev-vdW-DF2_zero_point_change_to_the_top_eV": -0.18, "rev-vdW-DF2_prefactor_over_the_top_at_300_°C_per_s": "6.1e+12", "log10_rate_constant_per_s": {"rev-vdW-DF2": [5.8, 7.1, 8.0], "r²SCAN+rVV10": [5.2, 6.6, 7.6], "optB88-vdW": [5.4, 6.8, 7.7], "RPBE": [5.1, 6.5, 7.5], "range": [0.7, 0.6, 0.5], "range_without_RPBE": [0.6, 0.5, 0.4]}}, "backward": {"rev-vdW-DF2_zero_point_change_to_the_top_eV": -0.08, "rev-vdW-DF2_prefactor_over_the_top_at_300_°C_per_s": "5.9e+12", "log10_rate_constant_per_s": {"rev-vdW-DF2": [1.5, 3.5, 4.9], "r²SCAN+rVV10": [0.3, 2.5, 4.1], "optB88-vdW": [0.4, 2.6, 4.2], "RPBE": [0.7, 2.9, 4.4], "range": [1.2, 1.0, 0.8], "range_without_RPBE": [1.2, 1.0, 0.8]}}}, "in_rev-vdW-DF2": {"apart": {"CH2CHCH*": "C to 1 Ni and 1 Si; C to 1 Ni; C to 1 Si", "CHCHCH*": "C to 2 Si; C to 1 Si", "H*": "H to 1 Si"}, "along_the_path": {"before": {"eV_against_the_top_on_the_structures_mesh": -0.69, "parting_C5–H6_Å": 1.11, "bonded": "C to 2 Si; C to 1 Si"}, "top": {"eV_against_the_top_on_the_structures_mesh": 0.0, "parting_C5–H6_Å": 1.58, "bonded": "C to 2 Si; C to 1 Si; H to 1 Ni"}, "after": {"eV_against_the_top_on_the_structures_mesh": -0.49, "parting_C5–H6_Å": 3.38, "bonded": "C to 2 Si; C to 1 Si; H to 2 Ni and 1 Si"}}, "at_the_top": {"bonds_to_the_slab_Å": {"C1–Si(s)": [1.96, 2.0], "C5–Si(s)": [1.89], "H6–Ni(s)": [1.65]}, "own_bonds_Å": {"C1–H2": 1.1, "C1–C3": 1.45, "C3–H4": 1.1, "C3–C5": 1.39, "C5–H7": 1.09}, "bader_charge_e": -1.75, "bader_charges_e": {"C1": -1.12, "H2": 0.04, "C3": -0.01, "H4": 0.04, "C5": -0.72, "H6": -0.03, "H7": 0.05}, "work_function_eV": {"clean": 4.92, "with_it": 4.46}, "d_band_centre_of_the_bonded_atoms_when_clean_eV": -2.02, "largest_move_of_a_slab_atom_Å": 0.18, "wavenumbers_cm-1": "769i 180 224 343 390 471 531 626 711 790 853 907 996 1054 1116 1211 1294 1438 2998 3027 3048", "structure_Å": "C1 0.00 0.00 1.19; H2 -0.80 -0.54 1.70; C3 0.81 0.79 2.10; H4 0.50 0.78 3.15; C5 1.98 1.44 1.76; H6 2.80 0.24 1.15; H7 2.56 1.91 2.56; Si(s) -0.80 1.11 -0.26; Si(s) 0.96 -1.01 -0.18; Si(s) 2.41 1.87 -0.03; Ni(s) 3.17 -0.45 -0.30"}}, "run_times": ["a search for a fragment's poses with the learned potential PET-MAD (97 atoms): 731 s on 16 vCPUs (AMD EPYC).", "a search for a step's saddles with the learned potential PET-MAD (97 atoms): 1,170 s on 16 vCPUs (AMD EPYC).", "rev-vdW-DF2 search for a saddle and its ends in our DFT code, with the learned potential PET-MAD choosing the steps (97 atoms): 515 s on 16 vCPUs (AMD EPYC).", "rev-vdW-DF2 relaxation of a slab in our DFT code (90 atoms): 40 s on 16 vCPUs (AMD EPYC).", "rev-vdW-DF2 single point on a slab in our DFT code, with a search for lower electronic states, 3 runs (90 to 97 atoms): 27 to 376 s each on 16 vCPUs (AMD EPYC).", "r²SCAN+rVV10 single point on a slab in our DFT code, with a search for lower electronic states, 2 runs (90 to 97 atoms): 126 to 200 s each on 16 vCPUs (AMD EPYC).", "optB88-vdW single point on a slab in our DFT code, with a search for lower electronic states, 2 runs (90 to 97 atoms): 44 to 82 s each on 16 vCPUs (AMD EPYC).", "RPBE single point on a slab in our DFT code, with a search for lower electronic states, 2 runs (90 to 97 atoms): 29 to 66 s each on 16 vCPUs (AMD EPYC).", "searches for saddles and their ends with a learned potential, and not DFT (97 atoms): 6 s on one shared H100.", "rev-vdW-DF2 force constants of an adsorbate by finite differences in our DFT code, 2 runs (97 atoms): 307 to 547 s each on 16 vCPUs (AMD EPYC)."]}